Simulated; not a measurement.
{"formula": "Fe15Ir", "space_group": "Pm-3m", "property": "Mössbauer parameters", "of": {"nucleus": "193Ir"}, "method": {"name": "r²SCAN", "program": "dft", "known_error": "In our tests its isomer shifts missed 7 measured ones by 0.12 mm/s on average, of a range of 2.5, but none was in an alloy."}, "notes": ["The parameters are for atoms at rest. They are calculated with harder PAW data than usual. Velocities are for the γ ray of 73 keV.", "The hyperfine field rests on the calculated magnetic order, leaves out its orbital and dipolar parts, which can be as large, and isn't given as a value. It has hardly been tested at this nucleus, and may be several times off.", "The isomer shift is against Ir metal, from the density at the nucleus by a straight line that is fitted to the measured shifts of 7 sites. So few sites make the known error itself unsure, and five of them are complex ions, which we calculated in salts of our own choice.", "The values leave out spin–orbit coupling.", "The remaining notes are on the crystal's structure and ground state.", "r²SCAN can give a metal moments that are too large, or that the real one lacks, and can choose the wrong order."], "values": {"sites": {"Ir": {"isomer_shift_mm_per_s": 0.99, "quadrupole_splitting_mm_per_s": 0, "contact_hyperfine_field_T": null}}}, "structure": {"cell": {"a": 5.762}, "sites": [["Fe", "1a", 0, 0, 0], ["Fe", "3c", 0, 0.5, 0.5], ["Fe", "3d", 0.5, 0, 0], ["Fe", "8g", 0.2468, 0.2468, 0.2468], ["Ir", "1b", 0.5, 0.5, 0.5]], "relaxed_in": "r²SCAN", "starting_structure": "a calculated one, made by putting other elements into a structure from the Materials Project or the Crystallography Open Database and relaxing it with the learned potential PET-OMat"}, "ground_state": {"method": "r²SCAN", "program": "dft", "energy_above_hull_meV_per_atom": 0, "magnetic_order": "ferromagnetic"}, "notes_on_the_results": {"notes": ["At Ir the calculation gives a contact hyperfine field of −200.5 T, counted as positive along the crystal's net spin moment.", "By Löwdin's projections, Ir's d orbitals hold 8.13 electrons. These counts move charge from anions to cations, so they compare only between sites with like neighbours, and to about 0.03 electron."]}, "run_times": {"this_property": ["r²SCAN single point with electric field gradients, 2 runs (16 atoms, spin-polarised, 800 eV cutoff): 38 s (500 k-points) and 77 s (11×11×11 k-mesh) on 16 vCPUs (AMD EPYC).", "r²SCAN single point (16 atoms, 1,024 k-points, spin-polarised): 41 s on 16 vCPUs (AMD EPYC).", "Together these used 42 vCPU-minutes."]}}